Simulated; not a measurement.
{"formula": "In2ZrF6", "space_group": "C2/m", "property": "surface energy and band edges", "of": {"face": "(1 1 0)", "termination": "In, with F at 0.25 Å beneath it as cut"}, "method": {"name": "r²SCAN+rVV10 on a slab, with HSE06 for the band edges that are marked so", "program": "dft", "known_error": "In our tests on ten faces, ionisation energies were on average 0.4 eV off in HSE06 and 0.8 in r²SCAN, and up to 1.1 and 1.7 too low (MgO), and seven faces' affinities 0.3 and 0.4 eV off on average, and up to 0.9 and 1.2; the surface energy is untested."}, "notes": ["Layers, chains or molecules can stay where the learned potential left them, with forces under the limit, so the outer atoms' moves are unsure.", "The cut breaks 11.9 In–F (2.49 to 2.50 Å) bonds per nm², for the two new faces together.", "The slab is bare and stoichiometric. A learned potential (PET-OMat) chose its cut and starting positions, from which r²SCAN+rVV10 relaxed it, with its middle held. A reconstruction may have been missed.", "The remaining notes are on the crystal's structure and ground state.", "The gap of a halide in r²SCAN+rVV10 is typically 25 to 35% too narrow, by our tests."], "values": {"surface_energy_J_per_m2": 0.25, "ionisation_energy_eV": 5.57, "electron_affinity_eV": 2.88, "ionisation_energy_hse06_eV": 5.78, "electron_affinity_hse06_eV": 2.52, "gap_at_face_eV": 2.69, "tensile_surface_stress_averaged_over_directions_N_per_m": 0.2, "outer_atoms_move_out_from_slab_middle_A": {"In": -0.43}}, "structure": {"cell": {"a": 6.785, "b": 7.546, "c": 6.791, "beta": 109.5}, "sites": [["In", "4i", 0.3603, 0, 0.6683], ["Zr", "2a", 0, 0, 0], ["F", "4i", 0.3088, 0, 0.0281], ["F", "8j", 0.0492, 0.1864, 0.2216]], "relaxed_in": "r²SCAN+rVV10", "starting_structure": "a calculated one from the Alexandria database", "slab": {"atoms": 45, "thickness_A": 24.4, "surface_cell": {"a": 5.07, "b": 6.79, "gamma": 102.9}}}, "ground_state": {"method": "r²SCAN+rVV10", "program": "dft", "energy_above_hull_meV_per_atom": 68, "magnetic_order": "none"}, "run_times": {"this_property": ["The learned potential PET-OMat, first guess at the structure, which DFT may not use (9 atoms): 10 s on 4 vCPUs (AMD EPYC).", "The learned potential PET-OMat, screening and relaxations of candidate slabs, 3 runs (at most 128 atoms): from 63 s (1 face) to 6.5 min (14 faces) on 16 vCPUs (AMD EPYC), summing to 9.4 min.", "r²SCAN+rVV10 relaxation in a fixed cell, 7 runs (cell with vacuum): from 15 s (27 atoms, 16 k-points, 6 steps) to 90 s (54 atoms, 8 k-points, 12 steps) on 16 vCPUs (AMD EPYC), summing to 4.4 min.", "r²SCAN+rVV10 single point, 7 runs (cell with vacuum): from 9 s (27 atoms, 16 k-points) to 27 s (54 atoms, 8 k-points) on 16 vCPUs (AMD EPYC), summing to 2.0 min.", "r²SCAN+rVV10 single point, 5 runs: from 7 s (9 atoms, 4×4×4 k-mesh) to 18 s (27 atoms, 6 k-points, cell with vacuum) on 4 vCPUs (AMD EPYC), summing to 57 s.", "r²SCAN+rVV10 single point with band energies, 3 runs (cell with vacuum): from 23 s (36 atoms, 16 k-points, bands at 24 k-points) to 50 s (54 atoms, 8 k-points, bands at 22 k-points) on 16 vCPUs (AMD EPYC), summing to 1.7 min.", "r²SCAN+rVV10 single point with band energies, 2 runs (9 atoms, bands at 1 k-point): 6 s (45 k-points) and 7 s (63 k-points) on 4 vCPUs (AMD EPYC).", "HSE06 single point with band energies (9 atoms, 63 k-points, bands at 5 k-points): 19 s on 16 vCPUs (AMD EPYC).", "HSE06 single point, 2 runs (27 atoms, cell with vacuum): 23 s (9 k-points) and 33 s (6 k-points) on 16 vCPUs (AMD EPYC).", "Together these used 5.1 vCPU-hours.", "These runs were for 4 cuts of its faces together."]}}